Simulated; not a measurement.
{"formula": "Sr2Ge3O8", "space_group": "C2/m", "property": "point defect", "of": {"defect": "interstitial O"}, "method": {"name": "HSE06 supercell at one k-point, with the atoms held where r²SCAN left them after a search in PBEsol, and corrected for its size", "program": "VASP 6.6.1, with our DFT code for the band gap and the permittivities, and pydefect 0.10.1 for the correction"}, "notes": ["Charges from +2 to −2 were calculated, in a supercell of 78 atoms whose images lie 9.9 Å apart. There, at one mean-value k-point, away from Γ, VASP relaxed 16 defect structures with PBEsol, and then, with r²SCAN, the best at each charge that the defect held. A relaxation stops, often at its first step in the second functional, once it is predicted to gain under 4 meV more in the first or 8 meV in the second, and that gain is counted. One that runs out of steps may have up to 50 meV left. The size correction (after Kumagai and Oba) uses a static permittivity of 8.1 to 15.4 by axis.", "Each charge's spin was chosen at a k-point that splits degenerate levels, and in PBEsol unless another came close there, so a higher one may be the true one. Only its likeliest places were calculated, so a lower one may have been missed. Only the nearest neighbours are listed, so longer bonds may be left out.", "The remaining notes are on the crystal's structure and ground state.", "The gap in r²SCAN is typically 20 to 30% too narrow, by our tests."], "caution": "Some of these results are doubtful; see the notes after them.", "structure": {"cell": {"a": 11.768, "b": 5.973, "c": 4.969, "beta": 109.83}, "sites": [["Sr", "4i", 0.2778, 0, 0.8312], ["Ge", "2a", 0, 0, 0], ["Ge", "4h", 0, 0.2639, 0.5], ["O", "4i", 0.0936, 0, 0.3969], ["O", "4i", 0.3983, 0, 0.5256], ["O", "8j", 0.0904, 0.218, 0.8828]], "relaxed_in": "r²SCAN", "starting_structure": "a calculated one from the Alexandria database"}, "values": {"host_band_gap_eV": 4.67, "stable_charges": [2, 1, 0, -2], "transition_levels": [{"charges": "+2/+1", "above_valence_band_eV": 0.66, "below_conduction_band_eV": 4.0}, {"charges": "+1/0", "above_valence_band_eV": 1.11, "below_conduction_band_eV": 3.56}, {"charges": "0/-2", "above_valence_band_eV": 3.18, "below_conduction_band_eV": 1.48}]}, "ground_state": {"method": "r²SCAN", "program": "our DFT code", "energy_above_hull_meV_per_atom": 51, "magnetic_order": "none"}, "notes_on_the_results": {"notes": ["VASP then ran HSE06 on five of the defect's structures and on the perfect cell, with the atoms held. Those are the states that were stable in r²SCAN or might become so, and the hybrid hasn't tested any other charge. The valence-band top is the perfect cell's highest level, moved by r²SCAN's step from its k-point to the true top, and the gap of 4.7 eV is HSE06's by our DFT code.", "As the Fermi level rises through the gap, the defect's charge goes from +2 to +1, then 0, then −2. (+2/+1) lies 0.66 eV above the valence-band top and 4.00 eV below the conduction-band bottom. (+1/0) lies 1.11 eV above the valence-band top and 3.56 eV below the conduction-band bottom. (0/−2) lies 3.18 eV above the valence-band top and 1.48 eV below the conduction-band bottom. It takes more than one electron at once (negative U), and there the charge −1 lies 0.59 eV higher.", "Counting from the valence-band top, the study from r²SCAN's energies, in the same gap, has (+2/+1) at 0.52 eV; (+1/0) at 1.17 eV; (0/−2) at 3.14 eV.", "At a charge of −2, it has 1 Ge at 1.81 Å and 3 Sr at 2.33 to 2.59 Å, and one O atom has moved 1.0 Å away from it. At a charge of 0, it has 1 O at 1.49 Å. At a charge of +1, with one unpaired electron and 80% of the atoms' spin on two O, it has 1 O at 1.37 Å. At a charge of +2, it has 2 O at 1.49 Å, and one O atom has moved 0.8 Å towards it.", "At a charge of +1, HSE06 leaves a force of 1.5 eV/Å, net of any in the perfect cell, on an atom, so that state might gain up to some tenths of an eV by relaxing.", "In the study in r²SCAN, the last hole at a charge of +2 is bound hardly more deeply, if at all, than one that traps itself in the perfect crystal, which gains 0.87 eV with its self-interaction avoided. So it may belong or pass to the host, and that charge may not be stable. HSE06 often makes so wide a gap too narrow, by a few tenths of an eV or, in the widest, by over 2 eV, so levels may lie further from one edge or both than is given, and one just inside the true gap may be missed."], "on_the_method": {"known_error": "This sort of defect wasn't checked systematically, but donors' levels deeper than 0.1 eV were 0.3 eV from measured ones on average, and anion vacancies' 0.5 eV."}}, "run_times": {"this_property": ["Our DFT code, r²SCAN single point (13 atoms, 60 k-points): 10 s on 4 vCPUs (Intel Xeon).", "Our DFT code, HSE06 single point with band energies (13 atoms, 32 k-points, bands at 2 k-points): 39 s on 16 vCPUs (Intel Xeon).", "Our DFT code, r²SCAN single point with band energies (13 atoms, 135 k-points, bands at 4 k-points): 15 s on 4 vCPUs (Intel Xeon).", "Our DFT code, r²SCAN DFPT Γ-point phonons, permittivity and Born charges with their ground state (13 atoms, 60 k-points, further k-points of its own for the field's response): 25 s on 16 vCPUs (AMD EPYC).", "pydefect, finite-size charge corrections, 19 runs: 2 s each on 4 vCPUs (Intel Xeon), summing to 38 s.", "Its runs, timed or not, include those on the perfect crystal, and the semilocal search for the defect's structures."]}}